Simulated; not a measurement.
{"series": "added X (4.6 per nm², or 1/3 for each (1×1) cell of the unreconstructed face), on bare Au(111)", "what_changes": "the halogen X", "about": "These values are gathered from the members' own records, and the series may have further members that aren't given here. A pair of members is compared in the methods that have both. The methods disagree on it if two put it in opposite orders, each by more than any stated margin, and it's otherwise too close to tell if one is within that margin. Signs are counted likewise. A percentage is null where the mean size is within the margin. Agreement between methods doesn't show that they're right.", "quantities": [{"quantity": "the mean energy of 1/2 X₂(g) → X(surface), in eV", "methods_and_checks": ["r²SCAN+rVV10, on the lowest structures that a search on learned potentials and DFT's relaxations found. A mean or a change counts from the starting surface. RPBE and rev-vdW-DF2 are single points on the r²SCAN+rVV10 structures and lattice, and of those only rev-vdW-DF2 has dispersion. The cell keeps the untreated lattice, so a modified layer can be strained. Energies have no zero-point, thermal or spin–orbit terms, and none is a barrier. Against measurements, r²SCAN+rVV10 overbound atoms on metals by a mean 12% of their bonds (28% for halogens), where RPBE erred by 5%, and its shifts of levels were off by 38%. Both missed our marks."], "members": [{"member": "F", "note": "The added atoms lie on the surface, and break none of its back bonds.", "r²SCAN+rVV10": -1.96, "RPBE": -1.29, "rev-vdW-DF2": -1.67}, {"member": "Cl", "note": "The added atoms lie on the surface, and break none of its back bonds.", "r²SCAN+rVV10": -1.29, "RPBE": -0.51, "rev-vdW-DF2": -1.02}], "agreement": {"margin": 0.03, "all methods": {"on_each_member's_sign": {"agree": 2, "disagree": 0}, "on_each_pair's_order": {"agree": 1, "disagree": 0}}, "RPBE against r²SCAN+rVV10": {"on_each_member's_sign": {"agree": 2, "disagree": 0}, "on_each_pair's_order": {"agree": 1, "disagree": 0}, "mean_difference": 0.725, "mean_absolute_difference_as_percent_of_the_mean_size": 44.6, "mean_absolute_difference_in_changes_between_members_as_percent_of_their_mean_size": 16.4}, "rev-vdW-DF2 against r²SCAN+rVV10": {"on_each_member's_sign": {"agree": 2, "disagree": 0}, "on_each_pair's_order": {"agree": 1, "disagree": 0}, "mean_difference": 0.28, "mean_absolute_difference_as_percent_of_the_mean_size": 17.2, "mean_absolute_difference_in_changes_between_members_as_percent_of_their_mean_size": 3.0}}}, {"quantity": "the change of the work function, in eV", "methods_and_checks": ["r²SCAN+rVV10, on the lowest structures that a search on learned potentials and DFT's relaxations found. A mean or a change counts from the starting surface. RPBE and rev-vdW-DF2 are single points on the r²SCAN+rVV10 structures and lattice, and of those only rev-vdW-DF2 has dispersion. The cell keeps the untreated lattice, so a modified layer can be strained. Energies have no zero-point, thermal or spin–orbit terms, and none is a barrier. Against measurements, r²SCAN+rVV10 overbound atoms on metals by a mean 12% of their bonds (28% for halogens), where RPBE erred by 5%, and its shifts of levels were off by 38%. Both missed our marks."], "members": [{"member": "F", "r²SCAN+rVV10": 1.27, "RPBE": 1.22, "rev-vdW-DF2": 1.2}, {"member": "Cl", "r²SCAN+rVV10": 0.7, "RPBE": 0.71, "rev-vdW-DF2": 0.57}], "agreement": {"margin": 0.03, "all methods": {"on_each_member's_sign": {"agree": 2, "disagree": 0}, "on_each_pair's_order": {"agree": 1, "disagree": 0}}, "RPBE against r²SCAN+rVV10": {"on_each_member's_sign": {"agree": 2, "disagree": 0}, "on_each_pair's_order": {"agree": 1, "disagree": 0}, "mean_difference": -0.02, "mean_absolute_difference_as_percent_of_the_mean_size": 3.0, "mean_absolute_difference_in_changes_between_members_as_percent_of_their_mean_size": 10.5}, "rev-vdW-DF2 against r²SCAN+rVV10": {"on_each_member's_sign": {"agree": 2, "disagree": 0}, "on_each_pair's_order": {"agree": 1, "disagree": 0}, "mean_difference": -0.1, "mean_absolute_difference_as_percent_of_the_mean_size": 10.2, "mean_absolute_difference_in_changes_between_members_as_percent_of_their_mean_size": 10.5}}}, {"quantity": "the energy to take off Au(g), in eV", "methods_and_checks": ["r²SCAN+rVV10. Each value is one local removal from the lowest structure that a search found, with ligands from within 5 Å. What stays behind was only relaxed, so a value is an upper bound, and can jump by several eV between members with the atom that was within reach and how well its hole heals. All the methods share those structures, so their agreement doesn't make such a jump a trend in etching. None has been checked against a measurement. RPBE and rev-vdW-DF2 are single points on the r²SCAN+rVV10 structures and lattice, and of those only rev-vdW-DF2 has dispersion. The cell keeps the untreated lattice, so a modified layer can be strained. Energies have no zero-point, thermal or spin–orbit terms, and none is a barrier."], "members": [{"member": "F", "note": "Bonds cut: 7 Au–Au and 1 Au–F.", "r²SCAN+rVV10": 4.18, "RPBE": 2.44, "rev-vdW-DF2": 3.62}, {"member": "Cl", "note": "Bonds cut: 7 Au–Au and 1 Au–Cl.", "r²SCAN+rVV10": 3.96, "RPBE": 2.26, "rev-vdW-DF2": 3.43}], "agreement": {"margin": 0.03, "all methods": {"on_each_member's_sign": {"agree": 2, "disagree": 0}, "on_each_pair's_order": {"agree": 1, "disagree": 0}}, "RPBE against r²SCAN+rVV10": {"on_each_member's_sign": {"agree": 2, "disagree": 0}, "on_each_pair's_order": {"agree": 1, "disagree": 0}, "mean_difference": -1.72, "mean_absolute_difference_as_percent_of_the_mean_size": 42.3, "mean_absolute_difference_in_changes_between_members_as_percent_of_their_mean_size": 18.2}, "rev-vdW-DF2 against r²SCAN+rVV10": {"on_each_member's_sign": {"agree": 2, "disagree": 0}, "on_each_pair's_order": {"agree": 1, "disagree": 0}, "mean_difference": -0.545, "mean_absolute_difference_as_percent_of_the_mean_size": 13.4, "mean_absolute_difference_in_changes_between_members_as_percent_of_their_mean_size": 13.6}}}, {"quantity": "the energy to take off AuX(g), in eV", "methods_and_checks": ["r²SCAN+rVV10. Each value is one local removal from the lowest structure that a search found, with ligands from within 5 Å. What stays behind was only relaxed, so a value is an upper bound, and can jump by several eV between members with the atom that was within reach and how well its hole heals. All the methods share those structures, so their agreement doesn't make such a jump a trend in etching. None has been checked against a measurement. RPBE and rev-vdW-DF2 are single points on the r²SCAN+rVV10 structures and lattice, and of those only rev-vdW-DF2 has dispersion. The cell keeps the untreated lattice, so a modified layer can be strained. Energies have no zero-point, thermal or spin–orbit terms, and none is a barrier."], "members": [{"member": "F", "note": "Bonds cut: 7 Au–Au and 2 Au–F. It had 1 of its 1 ligand already. With the rest in its lowest known form it would be 3.77 eV in r²SCAN+rVV10.", "r²SCAN+rVV10": 3.94, "RPBE": 1.8, "rev-vdW-DF2": 3.21}, {"member": "Cl", "note": "Bonds cut: 7 Au–Au and 2 Au–Cl. It had 1 of its 1 ligand already. With the rest in its lowest known form it would be 3.45 eV in r²SCAN+rVV10.", "r²SCAN+rVV10": 3.68, "RPBE": 1.54, "rev-vdW-DF2": 3.06}], "agreement": {"margin": 0.03, "all methods": {"on_each_member's_sign": {"agree": 2, "disagree": 0}, "on_each_pair's_order": {"agree": 1, "disagree": 0}}, "RPBE against r²SCAN+rVV10": {"on_each_member's_sign": {"agree": 2, "disagree": 0}, "on_each_pair's_order": {"agree": 1, "disagree": 0}, "mean_difference": -2.14, "mean_absolute_difference_as_percent_of_the_mean_size": 56.2, "mean_absolute_difference_in_changes_between_members_as_percent_of_their_mean_size": 0.0}, "rev-vdW-DF2 against r²SCAN+rVV10": {"on_each_member's_sign": {"agree": 2, "disagree": 0}, "on_each_pair's_order": {"agree": 1, "disagree": 0}, "mean_difference": -0.675, "mean_absolute_difference_as_percent_of_the_mean_size": 17.7, "mean_absolute_difference_in_changes_between_members_as_percent_of_their_mean_size": 42.3}}}, {"quantity": "the energy to take off AuX₃(g), in eV", "methods_and_checks": ["r²SCAN+rVV10. Each value is one local removal from the lowest structure that a search found, with ligands from within 5 Å. What stays behind was only relaxed, so a value is an upper bound, and can jump by several eV between members with the atom that was within reach and how well its hole heals. All the methods share those structures, so their agreement doesn't make such a jump a trend in etching. None has been checked against a measurement. RPBE and rev-vdW-DF2 are single points on the r²SCAN+rVV10 structures and lattice, and of those only rev-vdW-DF2 has dispersion. The cell keeps the untreated lattice, so a modified layer can be strained. Energies have no zero-point, thermal or spin–orbit terms, and none is a barrier."], "members": [{"member": "F", "note": "Bonds cut: 7 Au–Au and 8 Au–F. It had 1 of its 3 ligands, and took 2 from other atoms. With the rest in its lowest known form it would be 4.22 eV in r²SCAN+rVV10.", "r²SCAN+rVV10": 4.47, "RPBE": 1.75, "rev-vdW-DF2": 3.54}, {"member": "Cl", "note": "Bonds cut: 7 Au–Au and 8 Au–Cl. It had 1 of its 3 ligands, and took 2 from other atoms. With the rest in its lowest known form it would be 4.50 eV in r²SCAN+rVV10.", "r²SCAN+rVV10": 4.81, "RPBE": 1.76, "rev-vdW-DF2": 3.93}], "agreement": {"margin": 0.03, "all methods": {"on_each_member's_sign": {"agree": 2, "disagree": 0}, "on_each_pair's_order": {"agree": 0, "disagree": 0, "too_close_to_tell": 1}}, "RPBE against r²SCAN+rVV10": {"on_each_member's_sign": {"agree": 2, "disagree": 0}, "on_each_pair's_order": {"agree": 0, "disagree": 0, "too_close_to_tell": 1}, "mean_difference": -2.88, "mean_absolute_difference_as_percent_of_the_mean_size": 62.2, "mean_absolute_difference_in_changes_between_members_as_percent_of_their_mean_size": 97.1}, "rev-vdW-DF2 against r²SCAN+rVV10": {"on_each_member's_sign": {"agree": 2, "disagree": 0}, "on_each_pair's_order": {"agree": 1, "disagree": 0}, "mean_difference": -0.905, "mean_absolute_difference_as_percent_of_the_mean_size": 19.5, "mean_absolute_difference_in_changes_between_members_as_percent_of_their_mean_size": 14.7}}}]}